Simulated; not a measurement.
{"material": "amorphous Tb₀.₇Zr₀.₃O₁.₆₅ on GaAs", "family": "amorphous insulators on silicon, germanium and other cubic channels", "design": {"channel": "GaAs", "host": "Tb", "guest": "Zr", "share": 0.3, "nitrogen": 0}, "what": "one cell of amorphous Tb₀.₇Zr₀.₃O₁.₆₅", "formula": "Tb26Zr11O61", "method": "Quenched from the melt with the learned potential PET-MAD, which also gave the vibrations, and relaxed with its cell in r²SCAN (our DFT code). The gap with vibrations is from one snapshot, so its difference from the gap at rest is noisy. A gap is at Γ. It passes over one filled level for every 20 anions, and up to as many empty ones that are spread over fewer than ten atoms. The optical permittivity is from r²SCAN in VASP.", "check_against_measurements": {"summary": "This method failed its check, against internal photoemission from one group on 12 channels and photoemission from seven groups on silicon. Between channels, a change in the insulator's conduction edge over the channel's valence edge was 0.68 eV off (root mean square), where 0.5 was allowed and predicting no change gives 0.70. A change of insulator was 0.69 eV off for electrons, against 0.64, and 0.87 for holes, against 0.92. Without silica, both were about twice as far off as predicting no change. Against internal photoemission, the conduction edges of insulators other than silica lay 0.5 eV too low on silicon, on average, and 0.5 eV too high on germanium. Barriers for holes were 0.7 eV too high on average, and Al₂O₃'s and HfO₂'s on silicon 0.9 to 2.3 eV too high. Nine of the alloy channels weren't compared, SiGe among them. The channel's gap, which the barrier for electrons subtracts, is unchecked, as are the density, the permittivity and the bonds.", "properties": {}}, "known_limit": "Where our DFT code holds a lanthanide's 4f shell in the core, it uses pslibrary's PAW files with an added f projector. That projector was set by agreement with VASP, so a repeat in VASP isn't wholly independent.", "caveats": ["The learned potential treated Tb as Y. DFT has Tb with its 4f shell in the core, so the edges leave out any 4f levels.", "By our own rule, a cell is partly crystallised if its cations' strongest Bragg peak is over half a perfect crystal's. Glassy ones have 0.15 to 0.4 of it, and some lie between.", "The hybrid's gaps of these glasses can miss those of real films by about 2 eV either way. Silica's is 9.9 eV against a measured 8.9 (Afanas'ev and Stesmans, 2000)."], "quench_ps": 13.8, "partly_crystallised": false, "density_g_cm3": 7.076, "optical_permittivity_zz": 4.056, "gap_ev": {"r2scan": 4.345, "hse06": 5.345, "dielectric_dependent_pbe0": 6.058, "dielectric_dependent_pbe0_with_vibrations": 5.698}, "cations": {"Tb": {"anions_around": 6.5, "median_bond_angstrom": 2.314}, "Zr": {"anions_around": 5.818, "median_bond_angstrom": 2.095}}, "largest_force_left_ev_angstrom": 0.033, "structure_from_learned_potential": {"lattice_angstrom": [[11.248, 0.0, 0.0], [0.0, 11.248, 0.0], [0.0, 0.0, 11.248]], "sites_fractional": [["Tb", 0.0236, 0.8237, 0.3917], ["Tb", 0.2063, 0.7156, 0.6254], ["Tb", 0.5719, 0.7162, 0.1109], ["Zr", 0.8585, 0.7962, 0.1632], ["Zr", 0.3414, 0.1978, 0.0842], ["O", 0.7813, 0.438, 0.8967], ["O", 0.6735, 0.1362, 0.283], ["Tb", 0.8339, 0.2657, 0.2399], ["O", 0.6805, 0.1636, 0.534], ["O", 0.3431, 0.4722, 0.4349], ["O", 0.9661, 0.8732, 0.7982], ["O", 0.6591, 0.9071, 0.527], ["O", 0.5575, 0.4299, 0.7411], ["Tb", 0.4344, 0.262, 0.7906], ["O", 0.2016, 0.1831, 0.193], ["O", 0.4492, 0.0219, 0.4785], ["O", 0.7859, 0.6261, 0.7325], ["O", 0.7305, 0.9411, 0.7707], ["Zr", 0.6484, 0.5761, 0.8338], ["O", 0.6034, 0.862, 0.2539], ["Zr", 0.824, 0.963, 0.9146], ["O", 0.0622, 0.6598, 0.7508], ["Tb", 0.6938, 0.2671, 0.9391], ["O", 0.9561, 0.4387, 0.1571], ["Tb", 0.0903, 0.107, 0.3329], ["O", 0.4983, 0.2604, 0.9858], ["Tb", 0.7745, 0.757, 0.5886], ["Tb", 0.5087, 0.8336, 0.4214], ["O", 0.4153, 0.0339, 0.1146], ["O", 0.9528, 0.8715, 0.025], ["O", 0.2518, 0.2529, 0.7223], ["O", 0.3696, 0.7119, 0.5064], ["O", 0.5263, 0.6721, 0.7487], ["O", 0.7213, 0.8743, 0.0477], ["O", 0.7064, 0.3751, 0.1166], ["Zr", 0.2912, 0.6275, 0.3563], ["Tb", 0.6974, 0.549, 0.3691], ["O", 0.7124, 0.6475, 0.9844], ["O", 0.2297, 0.2038, 0.4502], ["O", 0.1399, 0.939, 0.2585], ["Tb", 0.4781, 0.5608, 0.5867], ["O", 0.5019, 0.5535, 0.9753], ["O", 0.8161, 0.3842, 0.654], ["O", 0.2338, 0.1406, 0.9473], ["Tb", 0.2975, 0.8773, 0.1464], ["Tb", 0.1262, 0.4811, 0.0494], ["Tb", 0.2499, 0.3481, 0.3012], ["Tb", 0.9421, 0.3089, 0.5273], ["O", 0.1803, 0.8985, 0.9876], ["O", 0.7432, 0.1015, 0.0085], ["Tb", 0.2259, 0.3903, 0.584], ["O", 0.8734, 0.9133, 0.2887], ["O", 0.1754, 0.0326, 0.7472], ["O", 0.9686, 0.1009, 0.8922], ["O", 0.0921, 0.3963, 0.4295], ["O", 0.629, 0.2028, 0.769], ["Tb", 0.6142, 0.0163, 0.1377], ["Tb", 0.5185, 0.2044, 0.4101], ["Zr", 0.8211, 0.5177, 0.0609], ["O", 0.1888, 0.5285, 0.2417], ["O", 0.2758, 0.8107, 0.7798], ["O", 0.5396, 0.5664, 0.2407], ["O", 0.1994, 0.6447, 0.9738], ["O", 0.7751, 0.6333, 0.2003], ["Tb", 0.5974, 0.0328, 0.6654], ["Zr", 0.0149, 0.9767, 0.6631], ["Tb", 0.2991, 0.0873, 0.5864], ["Zr", 0.0877, 0.2263, 0.7998], ["O", 0.1436, 0.9187, 0.5429], ["O", 0.2989, 0.3805, 0.0849], ["O", 0.8726, 0.6653, 0.4448], ["O", 0.9154, 0.1603, 0.4062], ["O", 0.4323, 0.2743, 0.2477], ["O", 0.0571, 0.3765, 0.6769], ["O", 0.0037, 0.7147, 0.2259], ["O", 0.4222, 0.0527, 0.7637], ["O", 0.9626, 0.6047, 0.969], ["Tb", 0.994, 0.5424, 0.3324], ["Tb", 0.9402, 0.5006, 0.7791], ["Tb", 0.3708, 0.661, 0.878], ["Zr", 0.2938, 0.9666, 0.8599], ["O", 0.1376, 0.6666, 0.4423], ["O", 0.9048, 0.9094, 0.5362], ["O", 0.4513, 0.244, 0.5951], ["O", 0.9698, 0.151, 0.1792], ["O", 0.8417, 0.4084, 0.3762], ["O", 0.9927, 0.1531, 0.6529], ["Tb", 0.7763, 0.0236, 0.4189], ["Tb", 0.0667, 0.0553, 0.0519], ["O", 0.0525, 0.3629, 0.908], ["Tb", 0.5007, 0.4238, 0.1215], ["O", 0.3749, 0.7582, 0.2698], ["Zr", 0.6572, 0.3228, 0.6251], ["Zr", 0.0631, 0.7481, 0.9094], ["O", 0.3012, 0.5477, 0.6842], ["O", 0.4231, 0.8049, 0.0042], ["O", 0.5948, 0.4098, 0.4803], ["O", 0.6161, 0.6714, 0.4939]]}, "structure_after_r2scan": {"lattice_angstrom": [[11.286, -0.139, -0.068], [-0.139, 11.18, -0.091], [-0.068, -0.091, 11.369]], "sites_fractional": [["Tb", 0.025, 0.8205, 0.4007], ["Tb", 0.2085, 0.7155, 0.6303], ["Tb", 0.5807, 0.7184, 0.1145], ["Zr", 0.8704, 0.798, 0.1624], ["Zr", 0.343, 0.1989, 0.082], ["O", 0.7818, 0.4386, 0.8975], ["O", 0.6689, 0.1372, 0.2812], ["Tb", 0.8316, 0.2619, 0.2349], ["O", 0.6814, 0.1644, 0.5333], ["O", 0.3424, 0.4721, 0.4324], ["O", 0.9568, 0.8687, 0.7999], ["O", 0.6597, 0.9052, 0.5311], ["O", 0.5568, 0.4325, 0.7379], ["Tb", 0.4319, 0.2679, 0.7885], ["O", 0.2005, 0.1754, 0.1855], ["O", 0.4507, 0.0187, 0.4851], ["O", 0.7863, 0.6259, 0.7348], ["O", 0.7236, 0.9444, 0.7777], ["Zr", 0.6495, 0.5779, 0.8346], ["O", 0.6051, 0.8723, 0.2606], ["Zr", 0.822, 0.9623, 0.9174], ["O", 0.0654, 0.6612, 0.7562], ["Tb", 0.692, 0.2657, 0.939], ["O", 0.9547, 0.4383, 0.1535], ["Tb", 0.0854, 0.1043, 0.3272], ["O", 0.4973, 0.2581, 0.9837], ["Tb", 0.7747, 0.7567, 0.592], ["Tb", 0.5079, 0.8317, 0.4236], ["O", 0.4082, 0.032, 0.1056], ["O", 0.9575, 0.8773, 0.0251], ["O", 0.2498, 0.2517, 0.7133], ["O", 0.3691, 0.7114, 0.51], ["O", 0.5289, 0.6739, 0.7519], ["O", 0.7252, 0.8748, 0.0547], ["O", 0.7045, 0.3779, 0.115], ["Zr", 0.2874, 0.6281, 0.3609], ["Tb", 0.6994, 0.5491, 0.3695], ["O", 0.7169, 0.6496, 0.9851], ["O", 0.2366, 0.2009, 0.4441], ["O", 0.1478, 0.9321, 0.2747], ["Tb", 0.478, 0.559, 0.5871], ["O", 0.5054, 0.5516, 0.9738], ["O", 0.8145, 0.3873, 0.6511], ["O", 0.2348, 0.1502, 0.9408], ["Tb", 0.293, 0.8714, 0.1471], ["Tb", 0.1263, 0.4859, 0.0513], ["Tb", 0.25, 0.3458, 0.2966], ["Tb", 0.9348, 0.304, 0.5243], ["O", 0.1816, 0.9037, 0.9859], ["O", 0.7459, 0.103, 0.0122], ["Tb", 0.2221, 0.388, 0.5775], ["O", 0.8827, 0.9128, 0.2914], ["O", 0.172, 0.0333, 0.7504], ["O", 0.9662, 0.1029, 0.8835], ["O", 0.088, 0.3845, 0.423], ["O", 0.6264, 0.207, 0.7669], ["Tb", 0.609, 0.0171, 0.134], ["Tb", 0.515, 0.2049, 0.4097], ["Zr", 0.8209, 0.5195, 0.0612], ["O", 0.1862, 0.5266, 0.244], ["O", 0.2879, 0.8158, 0.7814], ["O", 0.5452, 0.57, 0.2416], ["O", 0.2011, 0.6538, 0.9796], ["O", 0.7791, 0.6365, 0.2005], ["Tb", 0.5946, 0.034, 0.6643], ["Zr", 0.0115, 0.9734, 0.6687], ["Tb", 0.2959, 0.084, 0.5847], ["Zr", 0.0876, 0.229, 0.7928], ["O", 0.1418, 0.9077, 0.5567], ["O", 0.2987, 0.3823, 0.0874], ["O", 0.872, 0.6642, 0.4459], ["O", 0.9095, 0.157, 0.398], ["O", 0.4322, 0.2724, 0.2439], ["O", 0.055, 0.3765, 0.6739], ["O", 0.0097, 0.7134, 0.227], ["O", 0.4197, 0.0589, 0.7621], ["O", 0.9637, 0.6081, 0.9717], ["Tb", 0.9933, 0.538, 0.3317], ["Tb", 0.9394, 0.4998, 0.7797], ["Tb", 0.3748, 0.6644, 0.8823], ["Zr", 0.2938, 0.9747, 0.8598], ["O", 0.135, 0.659, 0.4479], ["O", 0.9029, 0.9106, 0.5376], ["O", 0.4524, 0.2437, 0.5949], ["O", 0.9695, 0.1489, 0.1745], ["O", 0.8399, 0.4059, 0.3729], ["O", 0.9943, 0.15, 0.6462], ["Tb", 0.769, 0.0172, 0.4118], ["Tb", 0.0701, 0.0661, 0.0419], ["O", 0.056, 0.3645, 0.9045], ["Tb", 0.5024, 0.4257, 0.1213], ["O", 0.3727, 0.7554, 0.2733], ["Zr", 0.6546, 0.3236, 0.6241], ["Zr", 0.0626, 0.7514, 0.9121], ["O", 0.3011, 0.5448, 0.6839], ["O", 0.4315, 0.8007, 0.0148], ["O", 0.5938, 0.4065, 0.4783], ["O", 0.6163, 0.6701, 0.4953]]}, "run_times": ["r²SCAN and HSE06 on the channel's crystal in our DFT code (8 atoms): 46 s on 16 vCPUs (Intel Xeon).", "melt, quench and vibrations of the glass with PET-MAD, 6 runs (98 atoms): 1,712 to 2,643 s each on 4 vCPUs (AMD EPYC).", "r²SCAN relaxation of the glass in our DFT code, 6 runs (98 atoms): 150 to 511 s each on 16 vCPUs (AMD EPYC, Intel Xeon).", "levels of the glass in our DFT code, once with HSE06 and twice with dielectric-dependent PBE0, 6 runs (98 atoms): 192 to 451 s each on 16 vCPUs (AMD EPYC, Intel Xeon).", "melt and quench of the insulator on the channel with PET-MAD, 10 runs (222 atoms): 500 to 1,130 s each on 16 vCPUs (AMD EPYC, Intel Xeon).", "r²SCAN relaxation of the stack in our DFT code, 10 runs (222 atoms): 287 to 617 s each on 16 vCPUs (AMD EPYC, Intel Xeon)."]}